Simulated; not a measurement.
{"step": "Ti(N(CH3)2)2Cl2* → Ti(CH3NCH2)(N(CH3)2)Cl2* + H*", "covered_by": "N(CH3)2*, 5 in the cell, or 3.7 a nm²", "face": "γ-TiAl(110)", "about": "Part of a network of reactions for the thermal atomic layer deposition of TiAl on itself. The slab was cut from the crystal at rev-vdW-DF2's lattice (a = 2.808, c = 4.064 Å), and is 8.4 Å thick, with its lowest 57% of atoms held and Al outermost. Its indices are those of the usual four-atom cell, whose a is √2 times that one. In rev-vdW-DF2 it had the lowest surface energy, by only 1 to 3%, of 8 endings of 5 low-index faces that aren't polar, each in its smallest cell, at chemical potentials midway between those of the film's equilibria with its two neighbouring solids. In rev-vdW-DF2's tests of this slab with Cl, CO and an adatom, a finer k-mesh than the energies' moved an energy of adsorption by up to 0.02 eV (1.3%), a wider cell (where the site was the same) by 0.02 eV (1.4%), and more held layers by 0.09 eV (6.0%), where the percentages are of those energies' mean size. The film is taken to be this form of the crystal, though it may grow in another, or be amorphous. The clean slab has no moment in rev-vdW-DF2, but r²SCAN+rVV10 has a magnetic state that is 5 meV an atom lower, which isn't used.", "method": "Plane-wave PAW DFT in our DFT code. rev-vdW-DF2 made the structures and vibrations, from starts that learned potentials proposed, and r²SCAN+rVV10, optB88-vdW and RPBE are single points on those structures. optB88-vdW is close kin to rev-vdW-DF2, so their agreement shows little. RPBE has no dispersion, so it binds large fragments too weakly, to the slab and to each other. A star marks what is adsorbed. Energies are electronic, with no zero-point energy unless they say so. PET-MAD ran with D3 dispersion. The slab is Al48Ti36, with its lowest 48 atoms held, in a cell of 1.37 nm² by 30 Å, with a dipole correction. Its k-mesh is 2×2 shifted for structures and 3×3 for energies, which are extrapolated from a Gaussian smearing of 0.2 eV. Each energy had a search for lower electronic states. rev-vdW-DF2's also tested for a magnet, and the other methods have spin only where it found one. In a bond or a structure the slab's atoms are marked (s) and the layer's (l), and z is from the slab's highest atom under the layer alone. Atoms count as bonded within 1.22 times the sum of their covalent radii plus 0.1 Å, and hollows of different stacking aren't told apart. Wavenumbers are with the slab held still, so by the reduced mass the stretch of a bond to one of its atoms is too low, by up to about half where that atom is much the lighter. The layer is held still too, so the stretch of a heavy atom's bond to one of its light atoms can be several times too low. The layer's copies are spectators, and whatever the equation names is added to them. Every structure has that same count, which stay whole on the slab but are arranged anew, and its energy is taken against the layer alone, as its own search arranged it, which needn't be the lowest way. What is added can squeeze the spectators into the rest of a small cell, which can cost more than on a wide face at this coverage. Only a metal atom that is added, bare or in a complex, may bond to spectators, and not if one of its ligands is their like. Any other bond to one counts as another species, and so as another step. Whether such a layer would form, or last at a process's temperature, isn't tested here. Each reactant and product is at its lowest found, in a cell of its own with the whole layer. But Ti(N(CH3)2)2Cl2* was sought by landing the free molecule, so a lower form may lie behind a barrier. A path may pass through such a form, and the values still count from the given one.", "the_layer_alone_in_rev-vdW-DF2": {"copies_by_their_bonds": {"N to 2 Al": 4, "N to 1 Al": 1}}, "search": "The learned potential PET-MAD began 18 scans and 40 guesses with the bonds half made, tried tops in 64 further arrangements of the spectators, and refined the lowest. DFT tried 3 of its lowest paths, and a lower one may exist. Moves between sites, of the spectators too, are taken to be faster than the step.", "known_errors": ["Against 15 barriers of small molecules on Ru, Rh, Ir and NiAl, derived from measurements (three are those of functionals that match molecular beams, one of them RPBE), the mean absolute error was 0.41 eV (46% of the mean size) in rev-vdW-DF2, 0.50 (55%) in r²SCAN+rVV10, 0.35 (39%) in optB88-vdW and 0.16 (18%) in RPBE. On average rev-vdW-DF2 put the 7 from the gas 0.56 eV (77%) too low, the 5 splittings on the surface 0.29 eV (31%) too low and the 3 recombinations 0.28 eV (22%) too high. In rev-vdW-DF2, 29 differences between them of over 0.2 eV (0.87 on average) were 58% off, and 86% had the right sign. So rev-vdW-DF2 missed our pass mark (0.2 eV and 25%, with differences under 50% off and 85% right in sign). RPBE met it. Trends between faces are barely tested. No measured case had a halogen, a precursor or a large ligand, or was on Mo or a silicide.", "In all 26 whole reactions that were checked against tabulated enthalpies (of metal halides, carbonyls and RuO₄), all four methods put the way from the gaseous precursor to the film too far uphill, by a mean 1.6 to 1.9 eV a molecule (47% to 57% of the mean size). Their spread doesn't show this error, and how it's shared among the steps is unknown.", "That check is of clean faces. Among spectators only two values were checked, water's binding among O on Ru and CO's barrier to burning among O on Rh (with 0.44 of a layer, against the measured 0.5), and the mean absolute error was 0.18 eV (20% of the mean size) in rev-vdW-DF2, 0.33 (37%) in r²SCAN+rVV10, 0.18 (21%) in optB88-vdW and 0.27 (30%) in RPBE. These are too few for a pass.", "A lower arrangement may exist. A fragment that is no step's reactant has seldom had such a start.", "Of 161 random states and tops on covered faces, a search twice as long from another seed found one lower by over 0.1 eV for 29 (18%), by 1.12 eV at most, and only a higher one for 25. It found one for 1 of the 2 that had none.", "In 14 random cases with no spin in the narrower cells, VASP's r²SCAN+rVV10 gave the saddles' heights over their two ends within 0.008 eV of this program's on average (1.0% of their mean size), and 0.04 eV at worst."], "outcome": "In DFT a rough band between a minimum of the reactants and one of the products showed no saddle above both, so the top is the highest minimum on it.", "top_above_the_reactants_eV": {"covered": {"rev-vdW-DF2": 1.69, "r²SCAN+rVV10": 1.9, "optB88-vdW": 1.62, "RPBE": 1.63, "range": "0.28 eV, 16% of their mean size (0.28 eV without RPBE)"}, "clean": {"rev-vdW-DF2": 1.35, "r²SCAN+rVV10": 1.41, "optB88-vdW": 1.42, "RPBE": 1.48}}, "top_above_the_free_molecule_eV": {"covered": {"rev-vdW-DF2": 1.1, "r²SCAN+rVV10": 1.26, "optB88-vdW": 0.78, "RPBE": 2.19, "range": "1.41 eV, 106% of their mean size (0.48 eV without RPBE)", "signs": "agree"}, "clean": {"rev-vdW-DF2": -0.97, "r²SCAN+rVV10": -1.1, "optB88-vdW": -0.99, "RPBE": 1.05}}, "rise_of_the_top_from_the_clean_face_eV": {"rev-vdW-DF2": 2.08, "optB88-vdW": 1.77, "RPBE": 1.14, "range": "0.94 eV, 57% of their mean size (0.31 eV without RPBE)", "signs": "agree"}, "rates": {"about": "By transition-state theory, at kT/h over the highest in free energy of the top and the two sides, with no tunnelling, diffusion or count of equivalent paths. Where two fragments meet, a constant is per site, and is to be multiplied by both coverages. The adsorbate's atoms vibrate harmonically on a rigid slab, with imaginary modes and those under 50 cm⁻¹ raised to that, which understates the entropy of what is loosely bound. They leave out the layer's own vibrations and the entropy of its arrangements. The products apart have no energy here, so no rise to them is counted.", "°C": [200, 300, 400], "forward": {"rev-vdW-DF2_zero_point_change_to_the_top_eV": -0.18, "rev-vdW-DF2_prefactor_over_the_top_at_300_°C_per_s": "3.9e+13", "log10_rate_constant_per_s": {"rev-vdW-DF2": [-2.7, 0.3, 2.4], "r²SCAN+rVV10": [-4.9, -1.6, 0.8], "optB88-vdW": [-1.9, 0.9, 2.9], "RPBE": [-2.0, 0.8, 2.9], "range": [3.0, 2.5, 2.1], "range_without_RPBE": [3.0, 2.5, 2.1]}}, "from_the_gas": {"about": "Of an ideal gas that is trapped at every collision, and then either leaves or takes this step, on 15 sites a nm². It assumes a free way to where the path begins, which may be a ready hole in the layer, so the real chance may be orders of magnitude lower.", "collisions_per_site_and_s_at_10_Pa": [5600.0, 5100.0, 4700.0], "log10_chance_per_collision_if_the_way_in_is_free": {"rev-vdW-DF2": [-14.9, -12.8, -11.3], "r²SCAN+rVV10": [-16.6, -14.2, -12.5], "optB88-vdW": [-11.4, -10.0, -8.9], "RPBE": [-26.4, -22.3, -19.4], "range": [15.0, 12.3, 10.5], "range_without_RPBE": [5.2, 4.2, 3.6]}}}, "in_rev-vdW-DF2": {"apart": {"Ti(N(CH3)2)2Cl2*": "it lies clear of the slab"}, "along_the_path": {"before": {"eV_against_the_top_on_the_structures_mesh": -1.67, "parting_C7–H10_Å": 1.11, "bonded": "it lies clear of the slab"}, "top": {"eV_against_the_top_on_the_structures_mesh": 0.0, "parting_C7–H10_Å": 2.39, "bonded": "H to 1 Al"}, "after": {"eV_against_the_top_on_the_structures_mesh": 0.0, "parting_C7–H10_Å": 2.39, "bonded": "H to 1 Al"}}, "at_the_top": {"bonds_to_the_slab_Å": {"H10–Al(s)": [1.66]}, "own_bonds_Å": {"Ti1–N6": 2.0, "C2–N6": 1.47, "N6–C7": 1.32, "Ti1–N15": 1.88, "C11–N15": 1.46, "N15–C16": 1.45, "Ti1–Cl20": 2.27, "Ti1–Cl21": 2.26}, "bader_charge_e": -0.74, "bader_charges_e": {"Ti1": 1.83, "C2": 0.3, "N6": -1.2, "C7": 0.51, "C11": 0.33, "N15": -1.09, "C16": 0.35, "Cl20": -0.65, "Cl21": -0.64}, "work_function_eV": {"the_layer_alone": 3.38, "with_it": 3.4}, "moment_of_the_cell_μB": 0.73, "wavenumbers_cm-1": "19 25 32 46 47 55 68 71 89 92 104 111 119 137 161 175 207 234 275 305 318 343 373 408 436 537 555 562 579 743 922 933 1039 1050 1073 1079 1100 1146 1216 1238 1328 1388 1396 1410 1413 1431 1434 1439 1442 1457 1480 1495 2865 2869 2905 2916 2926 2963 2989 3013 3027 3032 3148", "to_the_nearest_spectators_Å": ["H9–H(l) 2.39", "H4–H(l) 2.74", "Cl21–H(l) 2.75"], "structure_Å": "Ti1 0.00 0.00 4.91; C2 -0.33 -2.88 5.50; H3 -0.95 -2.33 6.22; H4 -0.99 -3.54 4.92; H5 0.40 -3.49 6.05; N6 0.36 -1.94 4.60; C7 1.19 -2.47 3.72; H8 1.72 -1.82 3.02; H9 1.42 -3.53 3.74; H10 0.59 -3.34 1.58; C11 1.50 1.94 6.27; H12 1.59 2.12 7.36; H13 2.35 2.44 5.76; H14 0.57 2.43 5.94; N15 1.47 0.51 5.97; C16 2.67 -0.19 6.36; H17 2.60 -1.25 6.10; H18 2.84 -0.11 7.46; H19 3.56 0.24 5.86; Cl20 -2.00 0.40 5.90; Cl21 0.31 1.08 2.94; Al(s) 0.67 -3.33 -0.07; H(l) 3.45 -3.56 2.49; H(l) -1.94 -5.68 3.49; H(l) -1.95 2.59 2.53"}}, "notes": ["Ti(N(CH3)2)2Cl2* is bound differently on the clean face (Ti to 4 Al and 1 Ti; N to 1 Al (×2); Cl to 1 Al (×2)), so the two faces' values are of unlike states.", "The two faces' tops are bound in unlike ways, so their difference includes a change of path.", "In RPBE the reactant lies above the free molecule at this structure, so barriers and rates from that state mean little there."], "doubts": ["Some of these results are doubtful; see the notes after them."], "notes_on_the_results": {"doubts": ["The top has a moment, but r²SCAN+rVV10 would make the whole slab a magnet. So that method ran without spin, and its energy includes rev-vdW-DF2's change with spin, of -0.11 eV.", "The top has a moment in RPBE that differs from rev-vdW-DF2's by over 2 μB, so that energy may include the slab's own magnetism.", "The top had the program's warning on its electronic state: unconfirmed state.", "Another path has a saddle in rev-vdW-DF2, at +0.76 eV from this top."]}, "run_times": ["a search for a fragment's layers with the learned potential PET-MAD (192 atoms): 5,707 s on 16 vCPUs (AMD EPYC).", "anneals by molecular dynamics, and relaxations with a learned potential, and not DFT (129 atoms): 104 s on one shared H100.", "relaxations with a learned potential, and not DFT (129 atoms): 1 s on one shared H100.", "rev-vdW-DF2 relaxation of a slab in our DFT code, 5 runs (129 atoms): 115 to 864 s each on 16 vCPUs (AMD EPYC, Intel Xeon).", "rev-vdW-DF2 single point on a slab in our DFT code, with a search for lower electronic states, 4 runs (129 to 150 atoms): 43 to 458 s each on 16 vCPUs (AMD EPYC, Intel Xeon).", "a search for a fragment's poses with the learned potential PET-MAD (105 atoms): 1,780 s on 16 vCPUs (AMD EPYC).", "a search for a step's saddles with the learned potential PET-MAD, 2 runs (105 to 150 atoms): 1,109 to 2,281 s each on 16 vCPUs (AMD EPYC, Intel Xeon).", "a search for a fragment's poses among spectators with the learned potential PET-MAD (150 atoms): 1,584 s on 16 vCPUs (AMD EPYC).", "rev-vdW-DF2 search for a saddle and its ends in our DFT code, with the learned potential PET-MAD choosing the steps (150 atoms): 7,093 s on 16 vCPUs (AMD EPYC).", "r²SCAN+rVV10 single point on a slab in our DFT code, with a search for lower electronic states, 2 runs (129 to 150 atoms): 195 to 207 s each on 16 vCPUs (AMD EPYC).", "optB88-vdW single point on a slab in our DFT code, with a search for lower electronic states (129 atoms): 66 s on 16 vCPUs (AMD EPYC).", "RPBE single point on a slab in our DFT code, with a search for lower electronic states (129 atoms): 84 s on 16 vCPUs (Intel Xeon).", "rev-vdW-DF2 single point on a slab in our DFT code, with a search for lower electronic states (150 atoms): 289 s on 32 vCPUs (AMD EPYC).", "optB88-vdW single point on a slab in our DFT code, with a search for lower electronic states (150 atoms): 319 s on 32 vCPUs (AMD EPYC).", "RPBE single point on a slab in our DFT code, with a search for lower electronic states (150 atoms): 756 s on 32 vCPUs (AMD EPYC).", "rev-vdW-DF2 force constants of an adsorbate by finite differences in our DFT code, 4 runs (150 atoms): 790 to 3,190 s each on 16 vCPUs (AMD EPYC, Intel Xeon)."]}